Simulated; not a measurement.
{"formula": "Sr12Al14O33", "space_group": "I-4", "property": "effective masses", "method": {"name": "r²SCAN without spin–orbit coupling or phonons, as the bare bands' conductivity masses, averaged over each edge's carriers at 300 K", "program": "The DFT code and BoltzTraP2 26.3.1", "known_error": "We have no test on bands as narrow as its holes', whose masses depend strongly on the functional, and whose real carriers often hop as small polarons, while in our tests the electrons' masses of 12 semiconductors were 8% off HSE06's."}, "notes": ["A carrier's mass is the harmonic mean over directions.", "The distance to the next band is the least at one k-point, among the states within 0.1 eV of the edge.", "A density-of-states mass gives the effective density of states at 300 K, and can lie under the conductivity mass where a band isn't parabolic.", "Values are capped at 50 mₑ. A heavier mass is only rough, and the interpolation's noise can make it far too light.", "The remaining notes are on the crystal's structure and ground state.", "The gap in r²SCAN is typically 20 to 30% too narrow, by our tests."], "structure": {"cell": {"a": 12.345, "c": 12.265}, "sites": [["Sr", "4e", 0, 0, 0.3147], ["Sr", "4f", 0, 0.5, 0.5199], ["Sr", "8g", 0.1054, 0.2427, 0.1176], ["Sr", "8g", 0.1392, 0.7598, 0.6214], ["Al", "2a", 0, 0, 0], ["Al", "2c", 0, 0.5, 0.25], ["Al", "8g", 0.0127, 0.766, 0.8553], ["Al", "8g", 0.0187, 0.7299, 0.3889], ["Al", "8g", 0.1269, 0.2514, 0.6236], ["O", "2b", 0, 0, 0.5], ["O", "8g", 0.0366, 0.2044, 0.7231], ["O", "8g", 0.0415, 0.2977, 0.5182], ["O", "8g", 0.0412, 0.8902, 0.9193], ["O", "8g", 0.0513, 0.598, 0.34], ["O", "8g", 0.0701, 0.3182, 0.9314], ["O", "8g", 0.0631, 0.1957, 0.3035], ["O", "8g", 0.1439, 0.7114, 0.8285], ["O", "8g", 0.1511, 0.7805, 0.4169]], "relaxed_in": "r²SCAN", "starting_structure": "a calculated one from the Materials Project"}, "values": {"electron_mass_mₑ": 0.53, "electron_masses_by_direction_mₑ": {"in the ab plane": 0.52, "along c": 0.54}, "electron_density_of_states_mass_mₑ": 0.52, "effective_density_of_conduction_states_at_300_K_per_cm3": 9.4e+18, "conduction_bottom_at": "Γ", "distance_to_the_next_conduction_band_eV": 1.16, "hole_mass_mₑ": "over 50", "hole_masses_by_direction_mₑ": {"in the ab plane": "over 50", "along c": "over 50"}, "hole_density_of_states_mass_mₑ": 25, "effective_density_of_valence_states_at_300_K_per_cm3": 3.1e+21, "valence_top_at": "Γ", "distance_to_the_next_valence_band_eV": 0.0}, "ground_state": {"method": "r²SCAN", "program": "dft", "energy_above_hull_meV_per_atom": 18, "magnetic_order": "none"}, "notes_on_the_results": {"notes": ["Holes, whose edge lies at Γ: 300 mₑ in the ab plane and 1300 along c, with a harmonic mean of 410. Their density-of-states mass, with all bands and valleys, is 25.0 mₑ. Two bands meet at the edge."]}, "run_times": {"this_property": ["r²SCAN single point with band energies, 6 runs (59 atoms, 16 k-points): from 16 s (bands at 1 k-point) to 5.2 min (bands at 320 k-points) on 16 vCPUs (AMD EPYC), summing to 12 min.", "BoltzTraP2, band interpolation and Boltzmann transport (59 atoms, 4 bands, 144 irreducible k-points): 2 s on 4 vCPUs (AMD EPYC).", "Together these used 3.3 vCPU-hours."]}}